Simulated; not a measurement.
{"formula": "ZnAl2SeS3", "space_group": "P1", "property": "surface energy and band edges", "of": {"face": "(1 0 -1)", "terminations": ["S, with Zn at 0.58 Å beneath it as cut", "S, with Al at 0.53 Å beneath it as cut"]}, "method": {"name": "r²SCAN on a slab", "program": "dft"}, "notes": ["The cut breaks 3.1 Al–S (2.27 Å) and 3.1 Zn–S (2.35 Å) bonds per nm², for the two new faces together.", "The slab's two sides differ, so its energy and stress are their means, and any pair of numbers is in the order of the terminations.", "The slab is bare and stoichiometric. A learned potential (PET-OMat) chose its cut.", "The remaining notes are on the crystal's structure and ground state.", "The gap in r²SCAN is typically 20 to 30% too narrow, by our tests."], "caution": "Some of these results are doubtful; see the notes after them.", "structure": {"cell": {"a": 5.372, "b": 5.39, "c": 6.426, "alpha": 113.88, "beta": 114.01, "gamma": 90.69}, "sites": [["Zn", "1a", 0, 0, 0], ["Al", "1a", 0.5086, 0.491, 0.0001], ["Al", "1a", 0.7641, 0.2562, 0.5094], ["Se", "1a", 0.3849, 0.8654, 0.2738], ["S", "1a", 0.1333, 0.1308, 0.7469], ["S", "1a", 0.6261, 0.6108, 0.747], ["S", "1a", 0.875, 0.3784, 0.2555]], "relaxed_in": "r²SCAN", "starting_structure": "a calculated one from the Open Quantum Materials Database", "slab": {"atoms": 35, "thickness_A": 23.8, "surface_cell": {"a": 5.39, "b": 6.49, "gamma": 114.3}}}, "values": {"mean_surface_energy_J_per_m2": null, "ionisation_energy_eV": null, "electron_affinity_eV": null}, "ground_state": {"method": "r²SCAN", "program": "dft", "energy_above_hull_meV_per_atom": 8, "magnetic_order": "none"}, "notes_on_the_results": {"notes": ["As cut, the slab has an electric field inside, from a polar cut or from charge that passes between its sides, and it wasn't relaxed. Another termination of this face needn't have one. Such a field tilts a slab's levels, and makes its energy depend on its thickness. So its figures are unreliable, and none is given as a value."], "on_the_method": {"known_error": "None applies, since it gives no value."}}, "run_times": {"this_property": ["The learned potential PET-OMat, first guess at the structure, which DFT may not use (7 atoms): 7 s on 4 vCPUs (AMD EPYC).", "The learned potential PET-OMat, screening and relaxations of candidate slabs, 6 runs (at most 128 atoms): from 50 s (1 face) to 3.7 min (14 faces) on 16 vCPUs, summing to 8.5 min.", "r²SCAN single point, 25 runs: from 8 s (42 atoms, 6 k-points, cell with vacuum) to 4.2 min (56 atoms, 66 k-points, cell with vacuum) on 16 vCPUs, summing to 24 min.", "r²SCAN single point, 7 runs: from 14 s (7 atoms, 96 k-points) to 28 s (14 atoms, 56 k-points) on 4 vCPUs (Intel Xeon), summing to 2.4 min.", "r²SCAN relaxation in a fixed cell, 4 runs (6 k-points, cell with vacuum): from 37 s (42 atoms, 7 steps) to 2.1 min (84 atoms, 8 steps) on 16 vCPUs (Intel Xeon), summing to 4.8 min.", "r²SCAN single point with band energies, 2 runs (8 k-points, cell with vacuum): 69 s (84 atoms, bands at 17 k-points) and 1.7 min (56 atoms, bands at 22 k-points) on 16 vCPUs.", "r²SCAN single point with band energies, 2 runs (7 atoms, bands at 1 k-point): 8 s (45 k-points) and 11 s (4×4×4 k-mesh) on 4 vCPUs (Intel Xeon).", "HSE06 single point with band energies (7 atoms, 45 k-points, bands at 3 k-points): 14 s on 16 vCPUs (Intel Xeon).", "HSE06 single point, 2 runs (cell with vacuum): 56 s (56 atoms, 2 k-points) and 2.8 min (42 atoms, 6 k-points) on 16 vCPUs (Intel Xeon).", "Together these used 12 vCPU-hours.", "These runs were for 7 cuts of its faces together."]}}